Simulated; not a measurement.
{"formula": "SrIn4", "space_group": "I4/mmm", "property": "dilute substitutional solute", "of": {"solute": "Cu"}, "method": {"name": "r²SCAN supercell, relaxed in a fixed cell and corrected for its strain", "program": "dft", "known_error": "In pure non-magnetic metals, plain r²SCAN missed 22 measured heats of solution by 0.13 eV on average and up to 0.5, 32 changes of volume by 0.6 Å³ and up to 3.8, with transition metals' the worst, and 18 bindings with a vacancy by 0.07 eV and up to 0.2, and all three heats at saturation were 0.3 to 0.7 eV too high; no compound was checked."}, "notes": ["One atom of Cu took the place of one of In or Sr in a supercell of 50 atoms that repeats every 11.0 Å, and the atoms were relaxed in the fixed cell. Each of three unlike sites was calculated.", "An element's sites are numbered in the order in which the structure lists them."], "caution": "Some of these results are doubtful; see the notes after them.", "values": {"replaces": "In", "site": ["In", "4e", 0, 0, 0.3856], "heat_of_solution_from_its_element_eV": -0.04, "chemical_potential_of_the_replaced_atom_for_that_heat_from_its_element_eV": -0.09, "heat_of_solution_at_saturation_eV": 0.02, "change_of_volume_Å3_per_solute_atom": -21.1}, "structure": {"cell": {"a": 4.905, "c": 12.128}, "sites": [["Sr", "2a", 0, 0, 0], ["In", "4d", 0, 0.5, 0.25], ["In", "4e", 0, 0, 0.3856]], "relaxed_in": "r²SCAN", "starting_structure": "a calculated one from the Materials Project"}, "ground_state": {"method": "r²SCAN", "program": "dft", "energy_above_hull_meV_per_atom": 0, "magnetic_order": "none"}, "notes_on_the_results": {"notes": ["Its heat of solution on In2 is −0.04 eV, counted from fcc Cu (space group Fm-3m), so dissolving it gives off heat. That is for the growth of the host that favours the solute most, with a chemical potential, counted from the element at 0 K, of −0.09 eV for In, in equilibrium with solid SrIn₂ from the Materials Project. The heat would be 0.17 eV on In1 and 1.25 eV on Sr, in the growth that favours each. So those differences needn't be site preferences. The Cu prefers the site of In2 to that of Sr by 1.55 eV where the host is grown poorest in In, and the site of In2 to that of Sr by 1.23 eV where it is poorest in Sr. At saturation the heat on In2 is 0.02 eV, with chemical potentials, counted from the elements at 0 K, of −0.06 eV for Cu and −0.09 eV for In, in equilibrium with solid CuIn₂ (structure by analogy) and solid SrIn₂ from the Materials Project. That heat depends on how stable solid CuIn₂ really is, for which only a predicted structure was used. With little or no cost even then, it may dissolve far beyond the dilute limit, or form a compound that isn't listed.", "With the Cu on In2, relaxing moves the nearest atoms: 5 In by 0.17 to 0.32 Å inwards. The Cu ends 0.11 Å off the site, and as nearest neighbours has 5 In at 2.56 to 2.71 Å. By the cell's stress and the host's bulk modulus, each atom of Cu would shrink the crystal by 21.1 Å³, or 72% of a mean atom's volume. For the fixed cell's strain, 0.03 eV has been taken off its energy there. For a large misfit, larger cells changed the heats by up to 0.2 eV in our three tests, and may change them by more. One Sr lies 7.9 Å away, about as far as the supercell reaches, yet its bond to one In, which is 4.8 Å from the defect, goes from 3.74 to 3.89 Å. So the distortion may be that of the defect and its copies together, and a lone one's may differ. The solute is set against the supercell relaxed without it, which lies 0.04 eV under the undistorted crystal. The Cu has next to no moment.", "On In1 the Cu would change the volume by −23.7 Å³, ends 0.51 Å off the site, and has 6 In at 2.68 to 2.90 Å.", "With the Cu on Sr, a check fails. Of the 27 atoms over 6.3 Å away, it moves 2 by more than the 0.5 Å that is allowed. The largest such move is In's 0.66 Å, so the supercell may be too small for it, or the crystal unstable. That bears only on a much dearer site's figure.", "No site between the atoms was calculated. Each cell was relaxed again after the Cu had been pushed 0.3 Å off its place, so that no symmetry could hold it. That lowered the cell's energy by 0.70 eV for the lone Cu on Sr, and the results above are for that form. A lower form may still have been missed. Zero-point motion and the entropy of vibrations are left out."]}, "run_times": {"this_property": ["Choice of a supercell: 3 s on 16 vCPUs (AMD EPYC).", "r²SCAN single point, 15 runs: from 22 s (5 atoms, 1,200 k-points) to 5.9 min (50 atoms, 120 k-points) on 16 vCPUs (AMD EPYC), summing to 43 min.", "r²SCAN relaxation in a fixed cell, 10 runs (50 atoms, 12 k-points): from 38 s (8 steps) to 2.7 min (12 steps) on 16 vCPUs, summing to 14 min.", "Together these used 15 vCPU-hours.", "Its runs, timed or not, include those on the perfect crystal, but not any shared ones behind its elements' energies and its competing phases."]}}